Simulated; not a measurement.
{"formula": "Pd2Sc2O7", "space_group": "Fd-3m", "property": "band gap under pressure", "method": {"name": "r²SCAN, from cells of slightly less and more volume with the shape and atoms relaxed, at 0 K", "program": "dft", "known_error": "In our tests of r²SCAN on nine mostly stiff crystals without moments, the gap's dE/d ln V was on average 1.0 eV from the measured one and its dE/dP 7 meV per GPa, though a soft crystal's error per GPa can be many times that."}, "notes": ["The remaining notes are on the crystal's structure and ground state.", "In our tests on compounds of Rh, Ir, Pd, Pt or Au with oxygen or a halogen, the gap in r²SCAN was typically 30 to 50% narrower than HSE06's, which may itself be too wide."], "structure": {"origin_choice": 2, "cell": {"a": 9.809}, "sites": [["Pd", "16c", 0, 0, 0], ["Sc", "16d", 0.5, 0.5, 0.5], ["O", "8b", 0.375, 0.375, 0.375], ["O", "48f", 0.3468, 0.125, 0.125]], "relaxed_in": "r²SCAN", "starting_structure": "a calculated one from the Alexandria database"}, "values": {"gap_slope_with_pressure_meV_per_GPa": 13.2, "gap_slope_with_log_volume_eV": -2.86, "least_direct_gap_slope_with_log_volume_eV": -3.54, "hydrostatic_bulk_modulus_GPa": 217}, "ground_state": {"method": "r²SCAN", "program": "dft", "energy_above_hull_meV_per_atom": 0, "band_gap_eV": 1.73, "magnetic_order": "none"}, "notes_on_the_results": {"notes": ["With 2% less and more volume (steps of 0.02 in ln V), and the shape and atoms relaxed, the pressure changes by +4.54 and −4.15 GPa, which is a bulk modulus of 217 GPa.", "The r²SCAN gap changes by +58 meV when squeezed and by −57 meV when stretched, so dE/d ln V is −2.86 eV and dE/dP is 13.2 meV per GPa.", "The least direct gap changes by +71 meV when squeezed and by −70 meV when stretched, so its dE/d ln V is −3.54 eV and its dE/dP is 16.3 meV per GPa."]}, "run_times": {"this_property": ["r²SCAN relaxation in a fixed cell, 3 runs (22 atoms, 6×6×6 k-mesh): from 9 s (1 step) to 11 s (3 steps) on 16 vCPUs (AMD EPYC), summing to 31 s.", "r²SCAN single point with band energies, 3 runs (22 atoms, 4×4×4 k-mesh, bands at 23 k-points): 11 to 33 s each on 4 vCPUs (AMD EPYC), summing to 77 s.", "Together these used 13 vCPU-minutes."]}}